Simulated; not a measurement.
{"fragment": "cyclo[CH2CH2CH2CHCHCH]", "formula": "C6H9", "face": "tetragonal WSi₂(112)", "about": "Part of a network of reactions for the thermal atomic layer deposition of WSi2 on itself. The slab was cut from the crystal at rev-vdW-DF2's lattice (a = 3.226, c = 7.858 Å), and is 8.4 Å thick, with its lowest 57% of atoms held and Si outermost. In rev-vdW-DF2 it had the lowest surface energy of 19 endings of 9 low-index faces that aren't polar, each in its smallest cell, at chemical potentials midway between those of the film's equilibria with its two neighbouring solids. In rev-vdW-DF2's tests of this slab with Cl, CO and an adatom, a finer k-mesh than the energies' moved an energy of adsorption by up to 0.005 eV (0.3%), a wider cell (where the site was the same) by 0.04 eV (2.4%), and more held layers by 0.09 eV (5.5%), where the percentages are of those energies' mean size. Its outer atoms shift off their symmetric places, in patterns that lie within 0.02 eV a cell of one another. The film is taken to be this form of the crystal, though it may grow in another, or be amorphous.", "method": "Plane-wave PAW DFT. rev-vdW-DF2 made the structures and vibrations, from starts that learned potentials proposed, and r²SCAN+rVV10, optB88-vdW and RPBE are single points on those structures. optB88-vdW is close kin to rev-vdW-DF2, so their agreement shows little, and RPBE has no dispersion, so it binds large fragments too weakly. A star marks what is adsorbed. Each fragment is alone in its cell on a clean face, where a film that grows is crowded and rough. Energies are electronic, with no zero-point energy unless they say so. The slab is W24Si60, with its lowest 48 atoms held, in a cell of 1.24 nm² by 25 Å, with a dipole correction. Its k-mesh is 2×2 shifted for structures and 3×3 for energies, which are extrapolated from a Gaussian smearing of 0.2 eV. Each energy had a search for lower electronic states. rev-vdW-DF2's also tested for a magnet, and the other methods have spin only where it found one. Free molecules and solids were relaxed in rev-vdW-DF2 too, in cells and meshes of their own, and each method has one cutoff for them and the slab. Atoms count as bonded within 1.22 times the sum of their covalent radii plus 0.1 Å, and hollows of different stacking aren't told apart. Wavenumbers are with the slab held still, so by the reduced mass the stretch of a bond to one of its atoms is too low, by up to about half where that atom is much the lighter.", "search": "The learned potential PET-MAD relaxed 112 starts, which were made by docking it at random sites. It then tried 96 changes to the lowest. Another learned potential relaxed 144 more starts. DFT relaxed 5 of the proposed structures.", "known_errors": ["Against 9 binding energies of H, O and small molecules on Ru, Rh and Ir, derived from measurements, the mean absolute error was 0.33 eV (29% of the mean size) in rev-vdW-DF2, 0.49 (43%) in r²SCAN+rVV10, 0.33 (29%) in optB88-vdW and 0.29 (25%) in RPBE. In rev-vdW-DF2, all of them were too strong. RPBE's error is mostly that of NH₃ and two alkanes, which it binds too weakly or not at all. In rev-vdW-DF2, 7 differences between them of over 0.2 eV (0.61 on average) were 25% off, and 100% had the right sign. So rev-vdW-DF2 missed our pass mark (0.2 eV and 25%, with differences under 50% off and 85% right in sign). Trends between faces are barely tested. No measured case had a halogen, a precursor or a large ligand, or was on Mo or a compound.", "A random 75 early fragments were searched again, about three times as hard and from another seed. In rev-vdW-DF2 that found a state over 0.1 eV lower (3% of a mean formation energy) in 6 of them, by at most 0.8 eV. The larger ones among them had had about 50 to 65 starts on PET-MAD, where later ones have 112."], "first_starts_that_became_something_else_on_PET-MAD": {"[CH]1[CH]2[CH2][CH2][CH2][CH]12*": 4}, "formation_energy_eV": {"reaction": "6 CH4(g) → cyclo[CH2CH2CH2CHCHCH]* + 7.5 H2(g)", "rev-vdW-DF2": 4.32, "r²SCAN+rVV10": 4.95, "optB88-vdW": 4.23, "RPBE": 6.04, "range": "1.81 eV, 37% of their mean size (0.72 eV without RPBE)", "signs": "agree"}, "in_rev-vdW-DF2": {"bonded": "C to 1 Si", "bonds_to_the_slab_Å": {"C3–Si(s)": [1.96]}, "own_bonds_Å": {"C1–C3": 1.49, "C3–C5": 1.53, "C5–C8": 1.53, "C8–C11": 1.53, "C1–C14": 1.35, "C11–C14": 1.5}, "bader_charge_e": -0.57, "bader_charges_e": {"C1": -0.06, "C3": -0.57, "C5": 0.05, "C8": 0.04, "C11": 0.04, "C14": -0.05}, "work_function_eV": {"clean": 4.63, "with_it": 4.32}, "largest_move_of_a_slab_atom_Å": 0.13, "poses_and_their_eV_above_it_on_the_structures_mesh": [["C to 1 Si", 0.0], ["C to 1 Si", 0.06], ["C to 1 Si", 0.11]], "structure_Å": "C1 0.00 0.00 2.51; H2 -1.01 -0.37 2.33; C3 0.30 1.40 2.08; H4 -0.57 2.05 2.28; C5 1.56 1.95 2.75; H6 1.33 2.16 3.81; H7 1.86 2.90 2.29; C8 2.71 0.94 2.67; H9 2.95 0.76 1.60; H10 3.62 1.35 3.12; C11 2.34 -0.40 3.32; H12 2.49 -0.35 4.42; H13 3.03 -1.19 2.98; C14 0.92 -0.82 3.05; H15 0.63 -1.83 3.33; Si(s) 0.41 1.42 0.12"}, "run_times": ["a search for a fragment's poses with the learned potential PET-MAD (99 atoms): 731 s on 16 vCPUs (AMD EPYC).", "relaxations with a learned potential, and not DFT (99 atoms): 30 s on one shared H100.", "rev-vdW-DF2 relaxation of a slab, 6 runs (84 to 99 atoms): 26 to 315 s each on 16 vCPUs (AMD EPYC, Intel Xeon).", "rev-vdW-DF2 single point on a slab, with a search for lower electronic states, 3 runs (84 to 99 atoms): 16 to 333 s each on 16 vCPUs (AMD EPYC).", "r²SCAN+rVV10 single point on a slab, with a search for lower electronic states, 2 runs (84 to 99 atoms): 82 to 451 s each on 16 vCPUs (AMD EPYC, Intel Xeon).", "optB88-vdW single point on a slab, with a search for lower electronic states, 2 runs (84 to 99 atoms): 29 to 58 s each on 16 vCPUs (AMD EPYC, Intel Xeon).", "RPBE single point on a slab, with a search for lower electronic states, 2 runs (84 to 99 atoms): 19 to 42 s each on 16 vCPUs (AMD EPYC, Intel Xeon).", "rev-vdW-DF2 force constants of an adsorbate by finite differences in the DFT code, 3 runs (99 atoms): 326 to 378 s each on 16 vCPUs (AMD EPYC)."]}